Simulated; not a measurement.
{"material": "amorphous Be₀.₉Si₀.₁O₁.₁ on Si", "family": "amorphous insulators on silicon, germanium and other cubic channels", "design": {"channel": "Si", "host": "Be", "guest": "Si", "share": 0.1, "nitrogen": 0}, "what": "one periodic stack of amorphous Be₀.₉Si₀.₁O₁.₁ and Si(001), with two interfaces", "formula": "Be68O100Si96", "method": "A stack is periodic, with two abrupt interfaces on Si(001), and has no native oxide, interlayer, hydrogen or fixed charge. The insulator has just enough extra anions to take the electrons of the faces' cut bonds. The insulator was melted and quenched between the faces by the learned potential PET-MAD, with every mass set to 25 u, under restraints that keep the channel whole, its back bonds free of anions, the anions apart and the film unpolarised. Then r²SCAN relaxed it for up to about eight steps at one k-point, with the channel's inner planes held, and lined up the two sides by the potentials at their atoms. The insulator's edges are medians over 6 cells of the glass alone, which PET-MAD quenched and r²SCAN relaxed. They are from PBE0 with 1/ε∞ of exact exchange, in one snapshot of PET-MAD's zero-point and 300 K vibrations. The channel's edges are HSE06's at r²SCAN's lattice, with the valence edge raised as spin–orbit coupling raises r²SCAN's. The code is our DFT code, but for the channel's lattice and spin–orbit shift and the glass's ε∞, which are VASP's.", "check_against_measurements": {"summary": "This method failed its check, against internal photoemission from one group on 12 channels and photoemission from seven groups on silicon. Between channels, a change in the insulator's conduction edge over the channel's valence edge was 0.68 eV off (root mean square), where 0.5 was allowed and predicting no change gives 0.70. A change of insulator was 0.69 eV off for electrons, against 0.64, and 0.87 for holes, against 0.92. Without silica, both were about twice as far off as predicting no change. Against internal photoemission, the conduction edges of insulators other than silica lay 0.5 eV too low on silicon, on average, and 0.5 eV too high on germanium. Barriers for holes were 0.7 eV too high on average, and Al₂O₃'s and HfO₂'s on silicon 0.9 to 2.3 eV too high. Nine of the alloy channels weren't compared, SiGe among them. The channel's gap, which the barrier for electrons subtracts, is unchecked, as are the density, the permittivity and the bonds.", "properties": {}}, "caveats": ["The potential feels no long-range field, and it sets where the ions near the interface end up, and so the interface's dipole. Melting eight pairs again in r²SCAN moved their mean barriers by up to 0.7 eV, and the standard errors leave that out.", "A stack has a gap if r²SCAN gives it over 0.3 eV at its one k-point. The others are averaged in, and the mean is unsound if they are the majority.", "By our own rule, a cell is partly crystallised if its cations' strongest Bragg peak is over half a perfect crystal's. Glassy ones have 0.15 to 0.4 of it, and some lie between.", "The hybrid's gaps of these glasses can miss those of real films by about 2 eV either way. Silica's is 9.9 eV against a measured 8.9 (Afanas'ev and Stesmans, 2000)."], "this_stack": {"electron_barrier_ev": 1.54, "hole_barrier_ev": 5.827, "r2scan_gap_at_one_k_point_ev": 1.258}, "mean_of_all_stacks": {"electron_barrier_ev": 2.328, "hole_barrier_ev": 5.038, "percent_with_a_gap": 100.0}, "partly_crystallised": false, "strongest_bragg_peak_of_the_cations": 0.211, "mean_atom_of_the_channel_faces": {"bonds_to_insulator_anions": 2.0, "bonds_to_insulator_cations": 0.0, "bonds_along_the_face": 0.0, "share_with_under_four_bonds": 0.0}, "largest_force_left_ev_angstrom": 0.116, "quench_ps": 14.4, "structure_from_learned_potential": {"lattice_angstrom": [[10.88, 0.0, 0.0], [0.0, 10.88, 0.0], [0.0, 0.0, 31.137]], "sites_fractional": [["Si", 0.9898, 0.9792, 0.4404], ["Si", 0.2667, 0.2927, 0.4409], ["Si", 0.0078, 0.5222, 0.425], ["Si", 0.2213, 0.7281, 0.4317], ["Si", 0.5067, 0.0065, 0.4385], ["Si", 0.7164, 0.2158, 0.4426], ["Si", 0.4894, 0.4884, 0.4405], ["Si", 0.7741, 0.7798, 0.4365], ["Si", 0.1279, 0.378, 0.3899], ["Si", 0.3686, 0.1302, 0.3986], ["Si", 0.1234, 0.8793, 0.392], ["Si", 0.3806, 0.6269, 0.3945], ["Si", 0.6279, 0.3732, 0.3976], ["Si", 0.8753, 0.1253, 0.3987], ["Si", 0.6266, 0.881, 0.3932], ["Si", 0.8692, 0.6395, 0.3881], ["Si", 0.9982, 0.2471, 0.3511], ["Si", 0.2525, 0.0052, 0.351], ["Si", 0.0021, 0.7554, 0.3469], ["Si", 0.256, 0.5036, 0.3486], ["Si", 0.498, 0.2517, 0.3521], ["Si", 0.7542, 0.0035, 0.3503], ["Si", 0.5032, 0.7522, 0.3504], ["Si", 0.7479, 0.4982, 0.3505], ["Si", 0.125, 0.125, 0.3057], ["Si", 0.375, 0.375, 0.3057], ["Si", 0.125, 0.625, 0.3057], ["Si", 0.375, 0.875, 0.3057], ["Si", 0.625, 0.125, 0.3057], ["Si", 0.875, 0.375, 0.3057], ["Si", 0.625, 0.625, 0.3057], ["Si", 0.875, 0.875, 0.3057], ["Si", 0.0, 0.0, 0.2621], ["Si", 0.25, 0.25, 0.2621], ["Si", 0.0, 0.5, 0.2621], ["Si", 0.25, 0.75, 0.2621], ["Si", 0.5, 0.0, 0.2621], ["Si", 0.75, 0.25, 0.2621], ["Si", 0.5, 0.5, 0.2621], ["Si", 0.75, 0.75, 0.2621], ["Si", 0.125, 0.375, 0.2184], ["Si", 0.375, 0.125, 0.2184], ["Si", 0.125, 0.875, 0.2184], ["Si", 0.375, 0.625, 0.2184], ["Si", 0.625, 0.375, 0.2184], ["Si", 0.875, 0.125, 0.2184], ["Si", 0.625, 0.875, 0.2184], ["Si", 0.875, 0.625, 0.2184], ["Si", 0.0, 0.25, 0.1747], ["Si", 0.25, 0.0, 0.1747], ["Si", 0.0, 0.75, 0.1747], ["Si", 0.25, 0.5, 0.1747], ["Si", 0.5, 0.25, 0.1747], ["Si", 0.75, 0.0, 0.1747], ["Si", 0.5, 0.75, 0.1747], ["Si", 0.75, 0.5, 0.1747], ["Si", 0.125, 0.125, 0.131], ["Si", 0.375, 0.375, 0.131], ["Si", 0.125, 0.625, 0.131], ["Si", 0.375, 0.875, 0.131], ["Si", 0.625, 0.125, 0.131], ["Si", 0.875, 0.375, 0.131], ["Si", 0.625, 0.625, 0.131], ["Si", 0.875, 0.875, 0.131], ["Si", 0.9967, 0.0055, 0.0875], ["Si", 0.2538, 0.2438, 0.0874], ["Si", 0.0058, 0.4962, 0.0884], ["Si", 0.2512, 0.7467, 0.0879], ["Si", 0.5052, 0.9993, 0.0866], ["Si", 0.747, 0.248, 0.0853], ["Si", 0.4989, 0.5039, 0.085], ["Si", 0.7466, 0.75, 0.0872], ["Si", 0.1243, 0.3632, 0.0447], ["Si", 0.3844, 0.1256, 0.0425], ["Si", 0.1283, 0.8793, 0.0484], ["Si", 0.3712, 0.6296, 0.0399], ["Si", 0.6244, 0.3768, 0.0408], ["Si", 0.868, 0.1186, 0.0401], ["Si", 0.6189, 0.8691, 0.0411], ["Si", 0.8836, 0.6275, 0.0477], ["Si", 0.9753, 0.2672, 0.9993], ["Si", 0.2629, 0.9881, 0.004], ["Si", 0.9875, 0.7746, 0.0058], ["Si", 0.2604, 0.475, 0.0024], ["Si", 0.4752, 0.2758, 0.9953], ["Si", 0.7664, 0.9648, 0.9967], ["Si", 0.4676, 0.7797, 0.9928], ["Si", 0.78, 0.4881, 0.0052], ["O", 0.6699, 0.4644, 0.8076], ["Be", 0.1434, 0.6403, 0.8515], ["Be", 0.0922, 0.729, 0.6945], ["O", 0.1477, 0.1422, 0.5526], ["Be", 0.6178, 0.7081, 0.9133], ["O", 0.0612, 0.7294, 0.9623], ["O", 0.0763, 0.9213, 0.9021], ["Be", 0.318, 0.0809, 0.7263], ["Be", 0.6967, 0.8116, 0.6102], ["O", 0.5817, 0.3393, 0.6875], ["O", 0.4184, 0.7501, 0.5342], ["Be", 0.9095, 0.2783, 0.9089], ["Be", 0.108, 0.2436, 0.5212], ["Be", 0.9998, 0.6385, 0.5567], ["O", 0.7656, 0.2679, 0.4883], ["O", 0.2553, 0.9231, 0.6088], ["O", 0.931, 0.5445, 0.5941], ["O", 0.7437, 0.5563, 0.9618], ["O", 0.1509, 0.6602, 0.7314], ["Be", 0.2519, 0.9761, 0.7863], ["Be", 0.1146, 0.1355, 0.9378], ["O", 0.6986, 0.1569, 0.8716], ["Be", 0.9932, 0.4477, 0.5061], ["O", 0.6905, 0.033, 0.7428], ["O", 0.6077, 0.9734, 0.8237], ["O", 0.2951, 0.538, 0.5086], ["Be", 0.1572, 0.1755, 0.6623], ["Be", 0.9914, 0.2723, 0.8257], ["Be", 0.6183, 0.5673, 0.8447], ["O", 0.8202, 0.0906, 0.8004], ["Be", 0.0529, 0.3743, 0.6787], ["O", 0.7355, 0.5646, 0.5423], ["O", 0.3942, 0.4408, 0.6373], ["O", 0.5283, 0.5421, 0.4876], ["O", 0.8456, 0.1094, 0.5463], ["Be", 0.7559, 0.7748, 0.7471], ["O", 0.7921, 0.3671, 0.9065], ["Be", 0.8478, 0.737, 0.6738], ["O", 0.6484, 0.5786, 0.8905], ["Be", 0.8722, 0.763, 0.8156], ["O", 0.7876, 0.3407, 0.5695], ["O", 0.7114, 0.6407, 0.741], ["O", 0.5993, 0.2111, 0.8001], ["Be", 0.943, 0.5226, 0.8214], ["O", 0.2637, 0.9509, 0.5304], ["O", 0.4326, 0.4066, 0.8025], ["Be", 0.6024, 0.5443, 0.5307], ["O", 0.7733, 0.2921, 0.7463], ["O", 0.1829, 0.7189, 0.8138], ["Be", 0.8073, 0.9742, 0.717], ["Be", 0.5909, 0.6708, 0.716], ["O", 0.845, 0.9831, 0.8796], ["Be", 0.2462, 0.7243, 0.7688], ["O", 0.3768, 0.6338, 0.7745], ["O", 0.122, 0.6129, 0.4436], ["Be", 0.7208, 0.5998, 0.7884], ["O", 0.0678, 0.5553, 0.5241], ["O", 0.2097, 0.3032, 0.4916], ["Be", 0.9246, 0.1069, 0.7655], ["Be", 0.6715, 0.0943, 0.6441], ["Be", 0.4124, 0.6083, 0.5216], ["O", 0.8521, 0.6244, 0.8104], ["Be", 0.6897, 0.2923, 0.8867], ["O", 0.7012, 0.4759, 0.6206], ["Be", 0.272, 0.4088, 0.5237], ["O", 0.7093, 0.9935, 0.9507], ["O", 0.983, 0.3087, 0.5243], ["O", 0.3884, 0.8646, 0.6747], ["O", 0.822, 0.8358, 0.7092], ["Be", 0.6453, 0.8244, 0.8377], ["O", 0.7441, 0.711, 0.6422], ["O", 0.918, 0.0593, 0.7195], ["O", 0.5277, 0.7293, 0.9498], ["O", 0.5278, 0.7827, 0.7386], ["O", 0.7262, 0.719, 0.4795], ["O", 0.0013, 0.2303, 0.947], ["O", 0.3862, 0.4506, 0.7192], ["Be", 0.7135, 0.1672, 0.7702], ["O", 0.3694, 0.3792, 0.989], ["Be", 0.7977, 0.4942, 0.582], ["Be", 0.4427, 0.4263, 0.5875], ["Be", 0.7247, 0.9756, 0.7913], ["O", 0.2348, 0.06, 0.6832], ["O", 0.9792, 0.8257, 0.8356], ["Be", 0.1559, 0.1974, 0.7879], ["Be", 0.5547, 0.3554, 0.8174], ["O", 0.7852, 0.9036, 0.5864], ["Si", 0.8425, 0.251, 0.533], ["Be", 0.1349, 0.6193, 0.9403], ["O", 0.561, 0.3439, 0.8714], ["Be", 0.9054, 0.8592, 0.5629], ["O", 0.4345, 0.9238, 0.4718], ["Be", 0.1588, 0.0072, 0.8743], ["Be", 0.1212, 0.5253, 0.7403], ["O", 0.1871, 0.5101, 0.9598], ["O", 0.9335, 0.4594, 0.4632], ["O", 0.0999, 0.6911, 0.5978], ["Be", 0.2169, 0.2502, 0.8726], ["Be", 0.7707, 0.382, 0.787], ["O", 0.5501, 0.8062, 0.6078], ["Be", 0.3259, 0.997, 0.5727], ["O", 0.0275, 0.233, 0.6739], ["Be", 0.8347, 0.1088, 0.8562], ["Be", 0.6678, 0.3568, 0.5966], ["O", 0.1356, 0.8378, 0.6666], ["Si", 0.5833, 0.1125, 0.8411], ["O", 0.1806, 0.9623, 0.8281], ["O", 0.0238, 0.4273, 0.7242], ["Be", 0.3491, 0.8459, 0.5038], ["O", 0.9765, 0.6643, 0.6703], ["O", 0.6719, 0.819, 0.8863], ["O", 0.7672, 0.1818, 0.6693], ["Be", 0.9065, 0.1613, 0.6845], ["Be", 0.7369, 0.9337, 0.9074], ["O", 0.0559, 0.0176, 0.4868], ["Be", 0.5211, 0.1771, 0.584], ["O", 0.2116, 0.4615, 0.7745], ["O", 0.389, 0.3766, 0.4476], ["O", 0.3206, 0.325, 0.8902], ["Be", 0.5123, 0.8855, 0.6473], ["O", 0.3575, 0.884, 0.9822], ["Be", 0.9561, 0.3393, 0.7558], ["Be", 0.1787, 0.6145, 0.4983], ["Be", 0.6684, 0.5893, 0.6445], ["Be", 0.1167, 0.8353, 0.8253], ["Be", 0.793, 0.6752, 0.5192], ["Be", 0.2567, 0.3881, 0.6231], ["O", 0.8825, 0.8791, 0.4501], ["Si", 0.0327, 0.5869, 0.6284], ["O", 0.2305, 0.2494, 0.6313], ["Be", 0.2786, 0.2158, 0.5847], ["Be", 0.4863, 0.7168, 0.5747], ["Si", 0.483, 0.4469, 0.6796], ["O", 0.1489, 0.289, 0.8289], ["O", 0.5051, 0.2398, 0.9445], ["O", 0.4933, 0.5617, 0.566], ["Be", 0.7527, 0.04, 0.5736], ["O", 0.3904, 0.1194, 0.58], ["O", 0.5565, 0.5828, 0.6783], ["O", 0.445, 0.0253, 0.7308], ["O", 0.7658, 0.8371, 0.793], ["O", 0.9063, 0.7367, 0.5401], ["O", 0.6427, 0.1061, 0.5959], ["O", 0.299, 0.3654, 0.57], ["O", 0.072, 0.5189, 0.8413], ["O", 0.592, 0.6878, 0.8172], ["O", 0.9319, 0.2153, 0.8647], ["Be", 0.1566, 0.4283, 0.8189], ["O", 0.177, 0.0693, 0.9735], ["Be", 0.4132, 0.8769, 0.7288], ["O", 0.6023, 0.9856, 0.6666], ["O", 0.1566, 0.684, 0.8971], ["Si", 0.3607, 0.4856, 0.7687], ["Be", 0.9586, 0.9106, 0.8743], ["Si", 0.2566, 0.9232, 0.6614], ["O", 0.2378, 0.7581, 0.4826], ["Be", 0.7039, 0.2828, 0.6984], ["O", 0.2927, 0.8637, 0.758], ["O", 0.0446, 0.9155, 0.568], ["O", 0.879, 0.3797, 0.9929], ["O", 0.8808, 0.8674, 0.9878], ["Be", 0.4946, 0.7102, 0.7807], ["Be", 0.1293, 0.834, 0.6028], ["O", 0.9091, 0.3923, 0.8018], ["O", 0.5392, 0.3181, 0.583], ["Si", 0.4509, 0.2641, 0.8962], ["Be", 0.5734, 0.0173, 0.7142], ["Be", 0.1045, 0.7971, 0.9202], ["O", 0.6119, 0.1101, 0.4544], ["O", 0.1724, 0.1337, 0.8927], ["O", 0.2479, 0.1128, 0.7676], ["Si", 0.1235, 0.0023, 0.5336], ["O", 0.1165, 0.4686, 0.645], ["O", 0.0156, 0.2116, 0.7753], ["Be", 0.7316, 0.4967, 0.9188], ["O", 0.4577, 0.1329, 0.8679]]}, "structure_after_r2scan": {"lattice_angstrom": [[10.88, 0.0, 0.0], [0.0, 10.88, 0.0], [0.0, 0.0, 31.137]], "sites_fractional": [["Si", 0.9851, 0.9794, 0.4376], ["Si", 0.2661, 0.2921, 0.4387], ["Si", 0.0053, 0.5218, 0.4243], ["Si", 0.2187, 0.7269, 0.4308], ["Si", 0.5051, 0.0073, 0.4381], ["Si", 0.7131, 0.2149, 0.4412], ["Si", 0.4862, 0.4862, 0.4389], ["Si", 0.7731, 0.7813, 0.4364], ["Si", 0.1259, 0.3785, 0.3895], ["Si", 0.3667, 0.1291, 0.3983], ["Si", 0.1216, 0.8786, 0.3912], ["Si", 0.3788, 0.6269, 0.3942], ["Si", 0.6272, 0.3734, 0.3971], ["Si", 0.8723, 0.1263, 0.3979], ["Si", 0.625, 0.8811, 0.3937], ["Si", 0.8677, 0.6409, 0.3886], ["Si", 0.9976, 0.2467, 0.3504], ["Si", 0.2519, 0.0045, 0.3504], ["Si", 0.0008, 0.754, 0.3465], ["Si", 0.2551, 0.5033, 0.3482], ["Si", 0.497, 0.2511, 0.3517], ["Si", 0.7526, 0.0018, 0.3499], ["Si", 0.5032, 0.752, 0.3502], ["Si", 0.7482, 0.4985, 0.3502], ["Si", 0.125, 0.125, 0.3057], ["Si", 0.375, 0.375, 0.3057], ["Si", 0.125, 0.625, 0.3057], ["Si", 0.375, 0.875, 0.3057], ["Si", 0.625, 0.125, 0.3057], ["Si", 0.875, 0.375, 0.3057], ["Si", 0.625, 0.625, 0.3057], ["Si", 0.875, 0.875, 0.3057], ["Si", 0.0, 0.0, 0.2621], ["Si", 0.25, 0.25, 0.2621], ["Si", 0.0, 0.5, 0.2621], ["Si", 0.25, 0.75, 0.2621], ["Si", 0.5, 0.0, 0.2621], ["Si", 0.75, 0.25, 0.2621], ["Si", 0.5, 0.5, 0.2621], ["Si", 0.75, 0.75, 0.2621], ["Si", 0.125, 0.375, 0.2184], ["Si", 0.375, 0.125, 0.2184], ["Si", 0.125, 0.875, 0.2184], ["Si", 0.375, 0.625, 0.2184], ["Si", 0.625, 0.375, 0.2184], ["Si", 0.875, 0.125, 0.2184], ["Si", 0.625, 0.875, 0.2184], ["Si", 0.875, 0.625, 0.2184], ["Si", 0.0, 0.25, 0.1747], ["Si", 0.25, 0.0, 0.1747], ["Si", 0.0, 0.75, 0.1747], ["Si", 0.25, 0.5, 0.1747], ["Si", 0.5, 0.25, 0.1747], ["Si", 0.75, 0.0, 0.1747], ["Si", 0.5, 0.75, 0.1747], ["Si", 0.75, 0.5, 0.1747], ["Si", 0.125, 0.125, 0.131], ["Si", 0.375, 0.375, 0.131], ["Si", 0.125, 0.625, 0.131], ["Si", 0.375, 0.875, 0.131], ["Si", 0.625, 0.125, 0.131], ["Si", 0.875, 0.375, 0.131], ["Si", 0.625, 0.625, 0.131], ["Si", 0.875, 0.875, 0.131], ["Si", 0.997, 0.0049, 0.0876], ["Si", 0.2541, 0.2432, 0.0875], ["Si", 0.0056, 0.4953, 0.0885], ["Si", 0.2513, 0.7461, 0.0882], ["Si", 0.5058, 0.9986, 0.0867], ["Si", 0.7473, 0.2482, 0.0852], ["Si", 0.4992, 0.5024, 0.085], ["Si", 0.7472, 0.7494, 0.0874], ["Si", 0.1238, 0.3615, 0.0448], ["Si", 0.3844, 0.1242, 0.0425], ["Si", 0.1287, 0.8788, 0.0486], ["Si", 0.3696, 0.6267, 0.0403], ["Si", 0.6253, 0.3767, 0.0399], ["Si", 0.8678, 0.1178, 0.0399], ["Si", 0.6192, 0.8674, 0.0412], ["Si", 0.8833, 0.6264, 0.0476], ["Si", 0.974, 0.2673, 0.9998], ["Si", 0.2648, 0.9849, 0.0043], ["Si", 0.9881, 0.7735, 0.0068], ["Si", 0.2598, 0.4719, 0.0029], ["Si", 0.4746, 0.2743, 0.996], ["Si", 0.7672, 0.9627, 0.9975], ["Si", 0.4674, 0.7749, 0.9948], ["Si", 0.7808, 0.489, 0.0043], ["O", 0.6668, 0.4584, 0.806], ["Be", 0.1377, 0.6348, 0.8512], ["Be", 0.0897, 0.7223, 0.6962], ["O", 0.1469, 0.1402, 0.551], ["Be", 0.6178, 0.6955, 0.9164], ["O", 0.0611, 0.7262, 0.9629], ["O", 0.0754, 0.9139, 0.901], ["Be", 0.3167, 0.0769, 0.7243], ["Be", 0.6951, 0.8055, 0.607], ["O", 0.5737, 0.3316, 0.6849], ["O", 0.4163, 0.7462, 0.5334], ["Be", 0.9069, 0.2715, 0.9092], ["Be", 0.1054, 0.239, 0.5183], ["Be", 0.9958, 0.6306, 0.5543], ["O", 0.7613, 0.2676, 0.4875], ["O", 0.2413, 0.9171, 0.6083], ["O", 0.931, 0.5411, 0.593], ["O", 0.7469, 0.5557, 0.9597], ["O", 0.1493, 0.6513, 0.7325], ["Be", 0.2484, 0.9703, 0.7849], ["Be", 0.1141, 0.1327, 0.9382], ["O", 0.6963, 0.1465, 0.8711], ["Be", 0.993, 0.4423, 0.5048], ["O", 0.6865, 0.0231, 0.7416], ["O", 0.6083, 0.9594, 0.8237], ["O", 0.2934, 0.5354, 0.5078], ["Be", 0.1547, 0.1708, 0.6599], ["Be", 0.9876, 0.2652, 0.8249], ["Be", 0.6159, 0.5595, 0.8439], ["O", 0.8175, 0.0841, 0.799], ["Be", 0.0529, 0.3691, 0.6752], ["O", 0.7342, 0.5583, 0.5413], ["O", 0.3911, 0.4402, 0.6354], ["O", 0.5254, 0.5414, 0.4864], ["O", 0.8435, 0.1051, 0.5446], ["Be", 0.7663, 0.7668, 0.7436], ["O", 0.7868, 0.3572, 0.9067], ["Be", 0.8497, 0.7337, 0.6692], ["O", 0.6427, 0.5687, 0.89], ["Be", 0.8712, 0.7563, 0.8142], ["O", 0.7877, 0.3346, 0.5687], ["O", 0.7107, 0.6362, 0.7397], ["O", 0.5939, 0.1977, 0.8], ["Be", 0.9384, 0.5157, 0.8199], ["O", 0.26, 0.9464, 0.53], ["O", 0.4316, 0.3953, 0.8004], ["Be", 0.6012, 0.5398, 0.5287], ["O", 0.758, 0.2824, 0.7448], ["O", 0.1838, 0.7148, 0.8146], ["Be", 0.8036, 0.9684, 0.7147], ["Be", 0.5907, 0.6662, 0.7142], ["O", 0.8424, 0.9736, 0.8781], ["Be", 0.2442, 0.7176, 0.7691], ["O", 0.3765, 0.6258, 0.7756], ["O", 0.1199, 0.6118, 0.4443], ["Be", 0.7171, 0.597, 0.7876], ["O", 0.0691, 0.5477, 0.5239], ["O", 0.2068, 0.3002, 0.49], ["Be", 0.9208, 0.1011, 0.7639], ["Be", 0.6673, 0.0869, 0.6417], ["Be", 0.4116, 0.6052, 0.5187], ["O", 0.8468, 0.6178, 0.8105], ["Be", 0.6853, 0.2816, 0.8869], ["O", 0.7031, 0.4683, 0.6201], ["Be", 0.2708, 0.4048, 0.5212], ["O", 0.7121, 0.9911, 0.9508], ["O", 0.981, 0.3038, 0.5228], ["O", 0.3831, 0.8606, 0.6722], ["O", 0.8213, 0.8312, 0.7044], ["Be", 0.6305, 0.8165, 0.8424], ["O", 0.7447, 0.7044, 0.6386], ["O", 0.9123, 0.0564, 0.7177], ["O", 0.5255, 0.7205, 0.9516], ["O", 0.5216, 0.7743, 0.7366], ["O", 0.7225, 0.7188, 0.4792], ["O", 0.0003, 0.2268, 0.9471], ["O", 0.384, 0.4498, 0.7176], ["Be", 0.7064, 0.1584, 0.769], ["O", 0.3692, 0.3774, 0.9882], ["Be", 0.7979, 0.4878, 0.5805], ["Be", 0.442, 0.4226, 0.5853], ["Be", 0.7259, 0.9648, 0.7899], ["O", 0.2346, 0.0586, 0.6809], ["O", 0.978, 0.8132, 0.8366], ["Be", 0.1547, 0.1905, 0.7868], ["Be", 0.5515, 0.3433, 0.817], ["O", 0.7827, 0.8982, 0.5833], ["Si", 0.8404, 0.2468, 0.5309], ["Be", 0.1329, 0.615, 0.9413], ["O", 0.5583, 0.3333, 0.8702], ["Be", 0.9008, 0.8551, 0.5579], ["O", 0.4372, 0.9261, 0.4734], ["Be", 0.1544, 0.0027, 0.8736], ["Be", 0.1237, 0.5161, 0.7393], ["O", 0.1867, 0.5057, 0.9598], ["O", 0.9308, 0.4608, 0.4631], ["O", 0.1004, 0.6918, 0.5962], ["Be", 0.2132, 0.2439, 0.8716], ["Be", 0.7658, 0.3762, 0.7835], ["O", 0.5484, 0.7991, 0.6065], ["Be", 0.3187, 0.9935, 0.5723], ["O", 0.0235, 0.228, 0.6711], ["Be", 0.8317, 0.1008, 0.8553], ["Be", 0.6676, 0.3504, 0.5953], ["O", 0.1327, 0.8388, 0.676], ["Si", 0.581, 0.1, 0.8412], ["O", 0.1734, 0.9593, 0.8265], ["O", 0.0286, 0.4193, 0.7218], ["Be", 0.3505, 0.8428, 0.502], ["O", 0.9777, 0.6595, 0.6687], ["O", 0.6699, 0.8092, 0.8888], ["O", 0.7613, 0.1748, 0.6672], ["Be", 0.9019, 0.1562, 0.6818], ["Be", 0.7366, 0.927, 0.9085], ["O", 0.0574, 0.0264, 0.483], ["Be", 0.5177, 0.1716, 0.582], ["O", 0.2117, 0.4527, 0.7738], ["O", 0.3887, 0.3738, 0.4492], ["O", 0.3193, 0.3162, 0.8882], ["Be", 0.5077, 0.8797, 0.6452], ["O", 0.3591, 0.8798, 0.9829], ["Be", 0.9671, 0.3347, 0.7549], ["Be", 0.1769, 0.6101, 0.4962], ["Be", 0.6683, 0.5834, 0.6423], ["Be", 0.1146, 0.8296, 0.826], ["Be", 0.7907, 0.668, 0.517], ["Be", 0.2556, 0.3861, 0.6205], ["O", 0.8809, 0.8803, 0.4526], ["Si", 0.0345, 0.5857, 0.6263], ["O", 0.2274, 0.2484, 0.6297], ["Be", 0.2754, 0.2131, 0.5827], ["Be", 0.4844, 0.7102, 0.5731], ["Si", 0.4796, 0.4433, 0.6776], ["O", 0.1447, 0.2826, 0.8278], ["O", 0.5034, 0.2354, 0.9444], ["O", 0.4935, 0.5568, 0.5649], ["Be", 0.7487, 0.0344, 0.5704], ["O", 0.3859, 0.1142, 0.5801], ["O", 0.5577, 0.5766, 0.6767], ["O", 0.442, 0.0174, 0.7291], ["O", 0.7798, 0.833, 0.7872], ["O", 0.9043, 0.7288, 0.5383], ["O", 0.6383, 0.0982, 0.5936], ["O", 0.299, 0.3614, 0.5681], ["O", 0.0683, 0.5131, 0.839], ["O", 0.5923, 0.6848, 0.8166], ["O", 0.9272, 0.2101, 0.8638], ["Be", 0.1565, 0.422, 0.8183], ["O", 0.1816, 0.0631, 0.9716], ["Be", 0.4081, 0.8696, 0.7271], ["O", 0.5993, 0.9783, 0.6649], ["O", 0.1508, 0.6761, 0.897], ["Si", 0.3606, 0.4784, 0.7677], ["Be", 0.9562, 0.9007, 0.8744], ["Si", 0.2477, 0.9168, 0.6612], ["O", 0.2377, 0.757, 0.4819], ["Be", 0.6958, 0.2746, 0.6968], ["O", 0.292, 0.8565, 0.7582], ["O", 0.0403, 0.912, 0.5614], ["O", 0.8804, 0.3812, 0.9913], ["O", 0.8818, 0.8653, 0.9879], ["Be", 0.4932, 0.7055, 0.7797], ["Be", 0.1313, 0.8307, 0.5899], ["O", 0.9063, 0.3865, 0.7984], ["O", 0.5378, 0.3126, 0.5822], ["Si", 0.4489, 0.255, 0.8962], ["Be", 0.5705, 0.0076, 0.7128], ["Be", 0.1029, 0.7909, 0.9205], ["O", 0.6093, 0.1108, 0.455], ["O", 0.1664, 0.1292, 0.8918], ["O", 0.2468, 0.1066, 0.7661], ["Si", 0.1219, 0.0037, 0.5292], ["O", 0.118, 0.467, 0.6426], ["O", 0.0141, 0.2046, 0.7739], ["Be", 0.7287, 0.4882, 0.9184], ["O", 0.4569, 0.1214, 0.8687]]}, "definitions": "The barrier for holes is the channel's valence edge less the insulator's, and that for electrons is the insulator's conduction edge less the channel's. By our own rule, the glass's valence edge passes over one filled level for every 20 anions, which in oxides usually puts it 0.2 to 0.7 eV under the highest, and with nitrogen can put it further. Its conduction edge passes over up to as many empty levels that are spread over fewer than ten atoms.", "run_times": ["r²SCAN and HSE06 on the channel's crystal in our DFT code (8 atoms): 26 s on 16 vCPUs (Intel Xeon).", "melt, quench and vibrations of the glass with PET-MAD, 6 runs (145 atoms): 2,583 to 5,007 s each on 4 vCPUs (AMD EPYC).", "r²SCAN relaxation of the glass in our DFT code, 6 runs (145 atoms): 66 to 202 s each on 16 vCPUs (AMD EPYC).", "levels of the glass in our DFT code, once with HSE06 and twice with dielectric-dependent PBE0, 6 runs (145 atoms): 202 to 421 s each on 16 vCPUs (AMD EPYC, Intel Xeon).", "melt and quench of the insulator on the channel with PET-MAD, 10 runs (264 atoms): 854 to 2,635 s each on 16 vCPUs (AMD EPYC, Intel Xeon).", "r²SCAN relaxation of the stack in our DFT code, 10 runs (264 atoms): 91 to 209 s each on 16 vCPUs (AMD EPYC, Intel Xeon)."]}